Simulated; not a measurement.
{"formula": "Mo3Fe8Ir", "space_group": "P3m1", "property": "magnetocrystalline anisotropy and orbital moments", "method": {"name": "r²SCAN with spin–orbit coupling, in the projected form, by second variation, summed by tetrahedra, without the spins' canting", "program": "dft", "known_error": "On 20 ferromagnetic metals in our tests, given their measured structures and orders, it had the measured easy direction for 16 and the anisotropy constant within a factor of two for 10, but another order can reverse its sign. r²SCAN has no unique form for spins that can tilt. On 60 random magnets with small cells, in the DFT code but with smearing, older PAW data and coarser k-meshes, the spin–orbit part in its multicollinear form, which we trust less, differed from the projected form's by a median of 21%, and had the other sign for 6."}, "notes": ["With so heavy an element, second variation can be a third off a self-consistent result.", "The anisotropy is for 0 K, and includes the dipolar energy. We haven't tested the orbital moments against measurements.", "An element's sites are numbered as they come in the structure.", "The remaining notes are on the crystal's structure and ground state.", "r²SCAN puts the magnetic metals Cr, Fe and Co too low in energy beside many of their compounds, so one that has been made can seem unstable, most of all where that element is among its competing phases.", "r²SCAN can give a metal moments that are too large, or that the real one lacks, and can choose the wrong order."], "values": {"anisotropy_constant_MJ_per_m3": -3.87, "anisotropy_energy_meV_per_magnetic_atom": -0.46, "easy_plane_at_right_angles_to": "c", "direction_is_clear_of_the_k_point_error": true, "field_that_turns_it_out_of_the_plane_T": 6.3, "spin_magnetisation_T": 1.54, "orbital_moments_μB": {"spins along c": {"Mo1": -0.024, "Mo2": -0.009, "Mo3": -0.021, "Fe1": 0.053, "Fe2": 0.097, "Fe3": 0.07, "Fe4": 0.081, "Ir": 0.092}, "spins along a": {"Mo1": -0.048, "Mo2": -0.011, "Mo3": -0.006, "Fe1": 0.051, "Fe2": 0.117, "Fe3": 0.079, "Fe4": 0.093, "Ir": 0.108}}}, "structure": {"cell": {"a": 4.793, "c": 7.729}, "sites": [["Mo", "1a", 0, 0, 0], ["Mo", "1a", 0, 0, 0.3732], ["Mo", "1b", "1/3", "2/3", 0.4945], ["Fe", "1c", "2/3", "1/3", 0.4338], ["Fe", "1c", "2/3", "1/3", 0.9345], ["Fe", "3d", 0.4972, 0.5028, 0.1822], ["Fe", "3d", 0.8361, 0.1639, 0.6868], ["Ir", "1b", "1/3", "2/3", 0.8726]], "relaxed_in": "r²SCAN", "starting_structure": "a calculated one from the Alexandria database"}, "ground_state": {"method": "r²SCAN", "program": "dft", "energy_above_hull_meV_per_atom": 164, "magnetic_order": "ferrimagnetic"}, "notes_on_the_results": {"notes": ["Spin–orbit coupling is added to the collinear state by second variation. In r²SCAN the spin moments within atomic spheres are Mo1 −0.64, Mo2 0.25, Mo3 −0.15, Fe1 2.76, Fe2 2.55, Fe3 2.65, Fe4 2.70, Ir 0.39 μB. The magnetic atoms are taken to be those of Fe1, Fe2, Fe3 and Fe4.", "The spins lie in the plane at right angles to c. Along c they cost 0.46 meV per magnetic atom more, so K = −3.87 MJ/m³, to within about 0.14 from the k-points and how they are summed.", "In meV per magnetic atom, the energy along a less that along c is made of −0.46 from spin–orbit coupling in second variation with smearing, +0.00 from removing the smearing and +0.00 from the dipolar fields between the atoms (without a sample's shape). Half the change in each element's spin–orbit energy is Mo −0.09, Fe −0.06, Ir −0.21. That splits what two elements cause together equally between them, and would add up to the first part if second order were exact.", "Orbital moments are means over a site's atoms, projected on orthogonalised (Löwdin) atomic orbitals, in second variation, and positive where parallel to the atom's spin.", "As a magnet it has no easy axis, and so no magnetic hardness.", "The dipolar part is summed over the spin density of the run without spin–orbit coupling. It leaves out each atom's field on itself, taking an atom to be all the points that lie nearest to it.", "In its projected form, r²SCAN sees the spin density only along the direction that is being tested, so a tilt of the spins away from that direction has no exchange field. Symmetry lets the spins cant when they lie along some of these directions. The projected form leaves out the energy of that canting, which can exceed the whole anisotropy, and reverse its sign.", "The finest k-mesh has 2,304 points. The directions' energies are summed on it by tetrahedra, which have no smearing but converge more slowly with the k-mesh. The density, the spin and orbital moments and the elements' shares have a Gaussian smearing of 0.1 eV. The PAW data and the cutoff, of 627 eV, are the defaults of the DFT code."]}, "run_times": {"this_property": ["r²SCAN single point (12 atoms, 288 k-points, spin-polarised): 54 s on 4 vCPUs (Intel Xeon).", "NumPy and SciPy, dipolar sum over the spin density: 8 s on 4 vCPUs (Intel Xeon).", "r²SCAN single point with force-theorem magnetic anisotropy, continued from the converged state (12 atoms, 288 k-points, 2,304-point k-mesh for the non-self-consistent bands, spin-polarised): 7.2 min on 4 vCPUs (Intel Xeon).", "Together these used 33 vCPU-minutes."]}}